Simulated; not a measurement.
{"film": "hydrogenated amorphous silicon carbonitride (SiCN:H) with 39% H", "guest": "K", "charge": "+1", "method": "Plane-wave PAW DFT in our DFT code, at Γ, in fixed periodic cells with one added atom of the guest. Many starts were proposed by a learned potential, and r²SCAN found every structure here, with a cutoff of 330 eV, coarse grids and a held total spin. Energies are single points at those structures, with a free spin and the program's search for lower electronic states, in r²SCAN, r²SCAN+rVV10 and PBEsol at 570 eV, and in HSE06 and DD-PBE0 at 510 eV. (The cutoffs are smooth, and the program's warnings quote their upper ends, 10% higher.) Another method may prefer another site, spin or path than r²SCAN's. DD-PBE0 is PBE0 with 1/ε∞ of exact exchange, here 0.3. A full shell with a wide gap was tested for a magnetic state only in r²SCAN. There is no spin–orbit coupling, and no thermal or zero-point term. A cell's highest filled and lowest empty Kohn–Sham levels are given where they lie at the guest, shifted for its images, which can put them outside the gap.", "cells": "The film is modelled by 5 periodic cells, with no surface, which were chosen from 12 for a low energy and a wide gap. Each was built from chosen groups, with no dangling bond, by Wooten, Winer and Weaire's bond switching on our own rough springs, at a chosen 1.9 g/cm³, so its chemistry is assumed, and a deposited film has more defects. The learned potential PET-MAD-S 1.6 then relaxed each, with or without a brief anneal, and kept whichever of 50 or more local disturbances lowered it, and r²SCAN+rVV10 relaxed it to zero stress. This record uses 4 of them.", "check_against_measurements": "This film and charge haven't been checked. In the method's main check, which it missed, singly charged ions' barriers in SiO₂ and As₂Se₃ were about a quarter too low. Six looser comparisons were from 56% too low to 31% too high, and four disputed or doubtful measurements were missed by factors of 2 to 9.", "known_errors": "Cells' barriers scatter by a median 21% of their mean. A missed chain leaves a barrier too high, and a missed site too low. Searched twice as hard from another seed, 11 barriers under 2.8 eV moved by a mean of 7% (37% at worst). Higher ones are usually too high: 11 moved by a mean of 12% (39% at worst), mostly downwards. The RPA, at r²SCAN's structures, differed from 113 full shells' barriers by a mean of 4%, and VASP's r²SCAN from 14 barriers by 1%. In cells four times as large, 9 barriers at charge +1 moved by a mean of 1.4%, and 3 other saddles weren't found again. Real films have rarer and deeper traps, and other defects, than a few small cells do.", "film_alone": {"atoms_in_a_cell": {"Si": 36, "N": 22, "C": 28, "H": 54}, "density_g_per_cm3": 1.89, "r²SCAN_permittivity_at_Γ_as_a_median_of_three_cells": {"static": 4.92, "optical": 3.31}, "gap_at_Γ_eV": {"r²SCAN": 4.04, "r²SCAN+rVV10": 3.95, "PBEsol": 3.52, "HSE06": 4.76, "DD-PBE0": 5.89}}, "definitions": "A cell's barrier is the highest top on the lowest chain of hops found that takes the guest from its lowest site to a site at least 10 Å away, and counts from the lowest site. The search, in r²SCAN, pulled the guest from the low sites in many directions, ran elastic bands between some of them, converged the saddles that mattered, and relaxed to both sides of each. The other methods were run only at the first site and r²SCAN's one or two highest tops, so they can miss their own highest. It's that atom's own barrier, with no field and no other defect. The charge is the whole cell's, and the barrier has no correction for its images. The film's strain energy is that of its atoms as they stand, with the guest taken away, over the untouched film. Its lasting change compares the last site with the first, each emptied and relaxed. Two of the film's atoms count as bonded up to 0.33 Å over their covalent radii's sum, unless both are Si, Ge, B or P and they share two or more N, O or C neighbours. A bond is listed as broken or made only if their distance also changes by over 0.5 Å, and a metal's contacts with metals, Si or Ge aren't listed.", "this_charge's_mean_energy_over_the_stablest_at_mid-gap_eV": {"r²SCAN": 0.0, "HSE06": 0.0}, "mean_barrier_eV": {"r²SCAN": 0.79, "r²SCAN+rVV10": 0.81, "PBEsol": 0.79, "HSE06": 0.79, "DD-PBE0": 0.79}, "methods_spread_percent_of_r²SCAN's": 3, "methods_agree_on_the_cells'_order": true, "rates": {"about": "log₁₀ of the rate a second of such a move, from each method's mean barrier, with an assumed prefactor of 10¹³ a second, no field, and the film and the charge unchanged. An error of 0.2 eV is 1.5 powers of ten at 400 °C.", "100 °C": {"r²SCAN": 2.3, "r²SCAN+rVV10": 2.1, "PBEsol": 2.3, "HSE06": 2.3, "DD-PBE0": 2.3, "r²SCAN's_slowest_and_fastest_cells": [0.8, 4.7]}, "400 °C": {"r²SCAN": 7.1, "r²SCAN+rVV10": 6.9, "PBEsol": 7.1, "HSE06": 7.1, "DD-PBE0": 7.1, "r²SCAN's_slowest_and_fastest_cells": [6.2, 8.4]}}, "by_cell": {"cell 1": {"search": "131 pulls and 4 bands met 43 sites and 16 converged saddles, in 5,329 force calls, of which the last 3,717 gained little or nothing.", "barrier_eV": {"r²SCAN": 0.61, "r²SCAN+rVV10": 0.63, "PBEsol": 0.69, "HSE06": 0.63, "DD-PBE0": 0.64, "RPA on r²SCAN's orbitals, at Γ only, with a screening cutoff of 400 eV": 0.67}, "r²SCAN": {"lowest_site": {"film's_bonds_changed": "none", "neighbours_Å": "H 2.50, H 2.65, H 2.66, N 2.74, N 2.74, N 2.88", "guest's_Bader_charge_e": 0.86, "cell's_moment_μB": 0, "film's_strain_energy_eV": 0.44, "atoms_within_3.6_Å_of_the_guest_xyz": "H 0.66 2.17 1.06; H -1.99 1.69 -0.42; H -1.99 -0.70 1.62; N 2.12 -1.73 -0.12; N -1.27 -2.36 -0.56; N 1.13 -0.67 -2.56; H 2.81 -1.00 0.05; H -1.90 -2.38 0.26; C -1.61 2.72 -0.42; H -0.94 2.81 -1.28; Si -0.61 2.97 1.15; H -1.60 0.47 -2.79; Si 1.91 -2.10 -1.81; H 1.66 2.55 -1.50"}, "highest_top": {"distance_from_the_lowest_site_Å": 11.5, "film's_bonds_changed_since_then": "none", "neighbours_Å": "H 2.46, H 2.56, H 2.64, H 2.83, H 2.86, H 2.94", "guest's_Bader_charge_e": 0.9, "cell's_moment_μB": 0, "film's_strain_energy_eV": 0.36, "atoms_within_3.6_Å_of_the_guest_xyz": "H -2.00 1.42 -0.11; H 1.67 -1.79 -0.75; H 0.73 -2.46 0.63; H -1.38 -0.46 -2.43; H 1.39 2.50 -0.14; H 2.48 1.39 0.73; C 1.69 -2.45 0.12; H 2.50 1.43 -1.05; C 2.38 2.03 -0.15; C -2.45 1.62 -1.09; H 2.47 -2.11 0.80; H -1.55 -2.83 -1.28; Si -2.77 0.07 -2.17"}, "hops": [{"top_eV": 0.5, "neighbours_at_the_top_Å": "H 2.48, H 2.48, H 2.60, H 2.61, H 2.67, N 2.82, H 2.88", "next_site_eV": 0.13, "neighbours_there_Å": "H 2.51, H 2.66, H 2.71, H 2.80, N 2.82", "guest_moves_Å": 3.1, "film's_largest_move_Å": 2.1}, {"top_eV": 0.56, "neighbours_at_the_top_Å": "H 2.42, H 2.63, H 2.67, H 2.80, N 3.05", "next_site_eV": 0.2, "neighbours_there_Å": "H 2.56, H 2.60, H 2.68, N 2.83, N 3.02", "guest_moves_Å": 5.8, "film's_largest_move_Å": 1.5, "lesser_sites_passed": 1}, {"top_eV": 0.51, "neighbours_at_the_top_Å": "H 2.48, H 2.53, H 2.73", "next_site_eV": 0.26, "neighbours_there_Å": "H 2.56, H 2.60, H 2.65, H 2.80, H 2.83, H 2.84, H 2.90, N 3.00", "guest_moves_Å": 4.8, "film's_largest_move_Å": 1.3}, {"top_eV": 0.4, "neighbours_at_the_top_Å": "H 2.57, H 2.71, H 2.83, H 2.94", "next_site_eV": 0.22, "neighbours_there_Å": "H 2.66, H 2.67, H 2.71, N 2.81, H 2.94", "guest_moves_Å": 3.8, "film's_largest_move_Å": 1.3, "lesser_sites_passed": 2}, {"top_eV": 0.61, "neighbours_at_the_top_Å": "H 2.46, H 2.56, H 2.64, H 2.83, H 2.86, H 2.94", "next_site_eV": 0.33, "neighbours_there_Å": "H 2.64, H 2.68, H 2.72, H 2.80, H 2.85, H 2.87", "guest_moves_Å": 6.4, "film's_largest_move_Å": 1.3}], "film's_bonds_changed_at_the_end": "none", "lasting_change_in_the_film_eV": -0.04}}, "cell 2": {"search": "115 pulls and 4 bands met 31 sites and 6 converged saddles, in 4,005 force calls, of which the last 3,588 gained little or nothing.", "barrier_eV": {"r²SCAN": 0.83, "r²SCAN+rVV10": 0.85, "PBEsol": 0.8, "HSE06": 0.81, "DD-PBE0": 0.81}, "r²SCAN": {"lowest_site": {"film's_bonds_changed": "none", "neighbours_Å": "H 2.56, H 2.57, H 2.67, N 2.83, H 2.87", "guest's_Bader_charge_e": 0.88, "cell's_moment_μB": 0, "film's_strain_energy_eV": 0.27, "atoms_within_3.6_Å_of_the_guest_xyz": "H -1.48 0.87 1.90; H -1.54 1.24 -1.64; H 2.27 -0.65 1.25; N 1.21 2.52 -0.48; H 2.28 0.21 -1.74; H -0.57 0.20 -2.88; H 2.85 0.70 0.25; H -2.89 0.87 -0.54; C -2.36 1.68 -1.06; N -0.60 2.85 1.37; C 3.04 0.11 1.14; H 2.17 2.30 -0.76; H 0.19 -3.28 -0.53; C 2.04 -0.14 -2.74; H 1.75 -1.20 -2.69; H -2.24 -2.01 1.66; H 0.74 0.55 3.38; Si -1.81 3.08 0.10; H -3.37 -1.07 0.66"}, "highest_top": {"distance_from_the_lowest_site_Å": 2.9, "film's_bonds_changed_since_then": "none", "neighbours_Å": "H 2.39, H 2.45, H 2.48, H 2.54, H 2.61, H 2.73, H 2.74", "guest's_Bader_charge_e": 0.89, "cell's_moment_μB": 0, "film's_strain_energy_eV": 0.39, "atoms_within_3.6_Å_of_the_guest_xyz": "H 0.49 -1.19 2.01; H 0.53 2.12 -1.11; H 0.19 0.81 -2.34; H -1.99 -1.49 0.50; H -0.76 -2.47 -0.34; H 1.11 0.98 2.29; H -0.22 2.07 1.78; C 0.25 1.88 -2.13; C -1.83 -2.29 -0.23; C 0.84 2.01 2.06; H 1.44 2.37 1.22; H -1.21 -1.19 2.61; C -0.19 -1.55 2.78; H -1.60 -1.07 -2.65; H 1.66 -3.00 0.30"}, "hops": [{"top_eV": 0.83, "neighbours_at_the_top_Å": "H 2.39, H 2.45, H 2.48, H 2.54, H 2.61, H 2.73, H 2.74", "next_site_eV": 0.33, "neighbours_there_Å": "H 2.63, H 2.69, H 2.89, H 2.92", "guest_moves_Å": 5.6, "film's_largest_move_Å": 1.0, "lesser_sites_passed": 2}, {"top_eV": 0.55, "neighbours_at_the_top_Å": "H 2.39, H 2.54, H 2.58, H 2.59, H 2.66, H 2.85, H 2.94", "next_site_eV": 0.04, "neighbours_there_Å": "H 2.44, H 2.47, H 2.61, H 2.78, H 2.88, N 3.00", "guest_moves_Å": 5.7, "film's_largest_move_Å": 0.5, "lesser_sites_passed": 1}], "film's_bonds_changed_at_the_end": "none", "lasting_change_in_the_film_eV": 0.0}}, "cell 3": {"search": "118 pulls and 5 bands met 44 sites and 13 converged saddles, in 4,454 force calls, of which the last 4,050 gained little or nothing.", "barrier_eV": {"r²SCAN": 0.83, "r²SCAN+rVV10": 0.83, "PBEsol": 0.79, "HSE06": 0.84, "DD-PBE0": 0.83}, "r²SCAN": {"lowest_site": {"film's_bonds_changed": "none", "neighbours_Å": "H 2.72, N 2.77, H 2.81, H 2.84, N 3.28, N 3.31", "guest's_Bader_charge_e": 0.88, "cell's_moment_μB": 0, "film's_strain_energy_eV": 0.36, "atoms_within_3.6_Å_of_the_guest_xyz": "H -0.22 2.25 -1.52; N 2.50 -1.08 -0.51; H -1.41 -0.36 2.41; H 0.68 2.75 -0.05; N -0.51 -0.65 2.79; H -0.52 -2.64 1.22; H 2.25 1.46 1.48; H -0.31 -2.35 -2.00; Si 2.55 -0.14 -1.95; H -2.92 -0.59 1.22; C 0.14 3.10 -0.93; N 2.59 1.44 -1.41; N 1.24 -0.49 -3.02; H -3.07 -0.99 -1.34; H 2.71 -0.49 2.30"}, "highest_top": {"distance_from_the_lowest_site_Å": 8.5, "film's_bonds_changed_since_then": "none", "neighbours_Å": "H 2.29, H 2.37, H 2.55, H 2.61, H 2.71, H 2.81", "guest's_Bader_charge_e": 0.87, "cell's_moment_μB": 0, "film's_strain_energy_eV": 0.33, "atoms_within_3.6_Å_of_the_guest_xyz": "H -0.39 1.46 -1.73; H -1.80 1.01 1.15; H 2.20 -0.14 1.29; H -0.64 -2.41 0.77; H 2.64 -0.41 -0.41; H 0.04 -1.68 2.25; C 2.66 -0.85 0.59; C 0.17 -2.47 1.50; H -2.51 -0.54 1.74; C -2.59 0.55 1.74; H -2.21 -2.06 -1.20; Si 1.88 -2.58 0.73; H -0.74 -2.75 -1.96; Si -1.41 2.54 -1.90; H -1.46 -0.12 -3.22; H -3.05 0.89 -1.59"}, "hops": [{"top_eV": 0.22, "neighbours_at_the_top_Å": "H 2.60, H 2.62, H 2.67, H 2.89, N 2.92, N 3.04", "next_site_eV": 0.04, "neighbours_there_Å": "H 2.70, H 2.73, H 2.84, N 3.05, N 3.19", "guest_moves_Å": 0.5, "film's_largest_move_Å": 2.1}, {"top_eV": 0.26, "neighbours_at_the_top_Å": "H 2.33, H 2.49, H 2.86, N 2.94, N 3.29", "next_site_eV": 0.12, "neighbours_there_Å": "H 2.60, H 2.72, H 2.72, H 2.84, H 2.84, N 2.97", "guest_moves_Å": 3.0, "film's_largest_move_Å": 1.0}, {"top_eV": 0.26, "neighbours_at_the_top_Å": "H 2.53, H 2.58, H 2.74, H 2.89, N 2.90", "next_site_eV": 0.04, "neighbours_there_Å": "H 2.70, H 2.74, H 2.84, N 3.04, N 3.18", "guest_moves_Å": 3.0, "film's_largest_move_Å": 1.8}, {"top_eV": 0.26, "neighbours_at_the_top_Å": "H 2.34, H 2.50, H 2.88, N 2.98, N 3.27", "next_site_eV": 0.12, "neighbours_there_Å": "H 2.60, H 2.71, H 2.72, H 2.84, H 2.85, N 2.97", "guest_moves_Å": 3.0, "film's_largest_move_Å": 1.0}, {"top_eV": 0.67, "neighbours_at_the_top_Å": "H 2.40, H 2.46, H 2.57, H 2.70, H 2.81, H 2.84, H 2.91", "next_site_eV": 0.56, "neighbours_there_Å": "H 2.30, H 2.38, H 2.65, N 2.75, H 2.76, N 3.17", "guest_moves_Å": 5.1, "film's_largest_move_Å": 1.7, "lesser_sites_passed": 1}, {"top_eV": 0.83, "neighbours_at_the_top_Å": "H 2.29, H 2.37, H 2.55, H 2.61, H 2.71, H 2.81", "next_site_eV": 0.21, "neighbours_there_Å": "H 2.64, H 2.78, H 2.78, H 2.81, H 2.84, H 2.90", "guest_moves_Å": 4.1, "film's_largest_move_Å": 0.8}], "film's_bonds_changed_at_the_end": "none", "lasting_change_in_the_film_eV": 0.0}}, "cell 4": {"search": "123 pulls and 10 bands met 45 sites and 9 converged saddles, in 6,149 force calls, of which the last 3,931 gained little or nothing.", "barrier_eV": {"r²SCAN": 0.91, "r²SCAN+rVV10": 0.94, "PBEsol": 0.89, "HSE06": 0.88, "DD-PBE0": 0.89}, "r²SCAN": {"lowest_site": {"film's_bonds_changed": "none", "neighbours_Å": "H 2.57, H 2.70, H 2.76, N 2.80, N 2.87, N 2.98, N 3.09", "guest's_Bader_charge_e": 0.86, "cell's_moment_μB": 0, "film's_strain_energy_eV": 0.27, "atoms_within_3.6_Å_of_the_guest_xyz": "H 1.68 -1.91 0.35; H 1.37 -1.27 1.95; H -0.34 1.81 2.06; N -2.76 -0.48 -0.10; N -1.09 2.09 -1.63; N -1.36 -2.46 1.01; H 2.07 -1.67 -1.51; H 1.18 0.14 -2.84; N -0.23 -0.58 3.03; C 2.04 -1.89 1.37; H -0.34 2.78 -1.69; H -1.98 2.39 1.15; H -1.74 -1.34 -2.49; H -0.81 -3.19 0.56; Si -0.99 0.97 3.12; Si -1.12 1.07 -3.04; H 2.96 1.18 1.26; Si -0.86 -2.21 2.66; Si -3.36 0.62 1.06; N -2.79 2.17 0.59; H 0.68 -0.57 3.48"}, "highest_top": {"distance_from_the_lowest_site_Å": 7.2, "film's_bonds_changed_since_then": "none", "neighbours_Å": "H 2.31, H 2.33, H 2.43, H 2.55, H 2.63", "guest's_Bader_charge_e": 0.88, "cell's_moment_μB": 0, "film's_strain_energy_eV": 0.24, "atoms_within_3.6_Å_of_the_guest_xyz": "H -1.18 1.38 -1.44; H -1.42 -0.84 -1.64; H 1.78 -0.22 1.63; H -1.04 -2.26 -0.56; H 0.86 1.23 2.16; C 1.21 0.23 2.45; H 0.37 -0.41 2.71; C -1.42 -1.92 -1.52; H 0.80 1.48 -2.83; H -2.46 -1.11 2.20"}, "hops": [{"top_eV": 0.89, "neighbours_at_the_top_Å": "H 2.39, H 2.41, H 2.56, H 2.66, H 2.80", "next_site_eV": -0.03, "neighbours_there_Å": "H 2.46, N 2.72, H 2.90, N 2.95, N 3.27", "guest_moves_Å": 7.2, "film's_largest_move_Å": 1.1, "lesser_sites_passed": 3}, {"top_eV": 0.91, "neighbours_at_the_top_Å": "H 2.31, H 2.33, H 2.43, H 2.55, H 2.63", "next_site_eV": 0.52, "neighbours_there_Å": "H 2.58, H 2.65, H 2.76, H 2.83, N 3.03, Si 3.23", "guest_moves_Å": 5.7, "film's_largest_move_Å": 1.7, "lesser_sites_passed": 2}], "film's_bonds_changed_at_the_end": "none", "lasting_change_in_the_film_eV": 0.0}}}, "doubts": ["Some of these results are doubtful; see the notes after them."], "notes_on_the_results": {"doubts": ["In cell 2 a clearly lower chain goes 9.5 Å, so the barrier depends much on the distance that is asked."]}, "run_times": ["further relaxations at one charge, in r²SCAN at the searches' cutoff, in our DFT code, 4 runs (141 atoms): 676 to 1,116 s each on 8 vCPUs (AMD EPYC).", "a stretch of the search for hops, in r²SCAN at the searches' cutoff, in our DFT code, 7 runs (141 atoms): 564 to 7,325 s each on 8 vCPUs (AMD EPYC).", "single points in r²SCAN, with the search for lower states, in our DFT code, 12 runs (140 to 141 atoms): 92 to 305 s each on 8 vCPUs (AMD EPYC, Intel Xeon).", "single points in r²SCAN, then r²SCAN+rVV10, then PBEsol, with the search for lower states, in our DFT code, 11 runs (141 atoms): 76 to 109 s each on 8 vCPUs (AMD EPYC, Intel Xeon).", "single points in HSE06, then DD-PBE0, with the search for lower states, in our DFT code, 11 runs (141 atoms): 15 to 32 s each on one H200.", "relaxations of the film with the guest taken out, in r²SCAN at the searches' cutoff, in our DFT code, 4 runs (140 atoms): 210 to 264 s each on 4 vCPUs (AMD EPYC).", "single point with r²SCAN, then the RPA, in our DFT code, 3 runs (141 atoms): 43 to 48 s each on one H200.", "bands that could complete a lower chain, in r²SCAN at the searches' cutoff, in our DFT code, 3 runs (141 atoms): 18 to 31 s each on one H100."]}